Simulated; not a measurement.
{"formula": "NbCoAl2", "space_group": "P4/mmm", "property": "Bader charges", "method": {"name": "r²SCAN, with Bader's analysis of the density", "program": "our DFT code", "known_error": "In our tests on over 100 crystals, our DFT code's and VASP's mean charges of an element differed by 0.01 e in the median, and by about 0.3 e at most, in perchlorates, where our DFT code's match a calculation with all the electrons."}, "notes": ["A Bader charge is not an oxidation state: in a salt it's usually smaller, and in an alloy it also counts how the atoms share the space.", "Our own script averages the atoms' charges, and gives any maximum of the density on a bond between two like atoms of a non-metal or metalloid to those atoms.", "Electrons between the atoms, as in an electride, count as an atom's unless the density has a maximum there.", "The remaining notes are on the crystal's structure and ground state.", "r²SCAN puts the magnetic metals Cr, Fe and Co too low in energy beside many of their compounds, so one that has been made can seem unstable, most of all where that element is among its competing phases.", "r²SCAN can give a metal moments that are too large, or that the real one lacks, and can choose the wrong order."], "structure": {"cell": {"a": 2.867, "c": 6.814}, "sites": [["Nb", "1a", 0, 0, 0], ["Co", "1b", 0, 0, 0.5], ["Al", "2h", 0.5, 0.5, 0.2984]], "relaxed_in": "r²SCAN", "starting_structure": "a calculated one from the Alexandria database"}, "values": {"mean_charges_e": {"Nb": 0.06, "Co": -2.41, "Al": 1.17}, "mean_basin_volumes_Å3": {"Nb": 18.2, "Co": 19.9, "Al": 9.0}}, "ground_state": {"method": "r²SCAN", "program": "our DFT code", "energy_above_hull_meV_per_atom": 27, "magnetic_order": "antiferromagnetic"}, "run_times": {"this_property": ["Our DFT code, r²SCAN single point with Bader charges (8 atoms, 1,944 k-points, spin-polarised): 25 s on 16 vCPUs (AMD EPYC)."]}}